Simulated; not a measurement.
{"property": "capture of carriers at a defect's level", "host": "wurtzite AlN", "formula": "AlN", "space_group": "P6_3mc", "defect": "Be on a site of Al next to Sc on a site of Al", "symbol": "Be_Al–Sc_Al", "level": "(+1/0)", "series": ["Capture at the levels of Be_Al–Sc_Al in wurtzite AlN", "Capture at the (+1/0) level of Be_Al in wurtzite AlN, alone and with a neighbouring defect", "Capture at the (+1/0) level of Sc_Al in wurtzite AlN, alone and with a neighbouring defect"], "method": "Every value is calculated by DFT, and not measured, in our plane-wave PAW DFT code. Each is under its method's name: the screened hybrid HSE06; DD-r²SCAN, which is r²SCAN with a share of 1/ε∞ = 0.236 of unscreened exact exchange; the middle-range hybrid HISS; or plain r²SCAN, whose gap is too narrow. The cell has 160 sites, on r²SCAN's lattice, with one mean-value k-point and smooth cutoffs centred on 480 eV (HSE06 and HISS) and 510 eV (DD-r²SCAN and r²SCAN). Each charge's start came from a search of many sites, shapes and spins in r²SCAN and HSE06, on an earlier build. HSE06 relaxed those starts. To find two states that a downhill path joins, one charge's structure is then given the other charge and relaxed. Each method relaxed both states at those spins, and followed each along the line through the minima, with closed shells kept unpolarised. Lower electronic states were searched for at both minima's structures, and not at the other points. The points take a looser SCF tolerance than the default, which moved a test's energy by under 0.2 meV. Where the carrier leaves its orbital on the defect, the difference of the two curves is extended as a straight line. Levels have Kumagai and Oba's correction (Phys. Rev. B 89, 195205), and count from that method's own band edges. The ions beyond the cell are added, as a second vibration that a point charge displaces, to the relaxation energies, Huang–Rhys factors, light, barriers and cross-sections. Cross-sections follow Alkauskas, Yan and Van de Walle (Phys. Rev. B 90, 075202), on each method's anharmonic curves. All take HSE06's electron–phonon coupling with the bands within 26 meV of the edge, uncorrected for the cell's charge, and a point charge's Sommerfeld factor at HSE06's harmonic mean mass. That analysis is by our own code. There is no spin–orbit coupling, dispersion term, vibrational entropy or narrowing of the gap by vibrations.", "lab_check": {"result": "This kind missed most of the marks that were set before it was compared with measurements. Only its levels passed. The figures are HSE06's, mostly for Si, Ge and GaN, and no gate oxide or silicon nitride was checked.", "levels": "Passed in HSE06 and DD-r²SCAN, and missed in the other two. 55 of 57 were found, and missed by 0.13 eV on average (10% of the gap), and by up to 0.67. DD-r²SCAN's missed by 0.13, HISS's by 0.18 and r²SCAN's by 0.28. Differences within a host missed by 0.14 eV, which is 90% of their mean size, though those over 0.2 eV had the right sign in 93% of pairs. The only three in oxides (Ga₂O₃ and ZnO) were all about 0.4 eV too shallow (34 to 71% of their depth). HSE06's gaps of GaN and AlN are 8% too narrow, and the other hybrids' 5 to 16% too wide. Oxides' gaps may be further off.", "relaxation_energies": "Missed. 20 were too large by 0.17 eV on average (53% of the measured mean), as an offset and not a factor, and the other hybrids' were larger still. In GaN about 0.07 eV of that comes from how the measured ones are defined. Changes within a host were good to 28%, and those over 0.1 eV had the right sign in 96% of pairs. Ten phonon energies were 37% too low, largely as they leave out the ions beyond the cell.", "light": "Missed. All 16 energies were too low, by 0.45 eV on average (17%; DD-r²SCAN's missed by 12% and HISS's by 11%) and by up to 1.3 in ZnO, though changes over 0.2 eV within a host all had the right sign. Ten widths in GaN were within 11% on average, but their order was unreliable.", "cross_sections": "Missed badly. 30 of 44 got a value. The 16 that release under three times their relaxation energy were off by a median factor of 10, and by up to 10⁵. The other 14 were off by a median factor of about 6,000, and by up to 10¹⁰ or more, nearly all too low, as were all 7 at attractive centres.", "barriers": "Missed. The cross-sections' own had a value for only 11, which missed by 0.02 eV on average, or as much as their size. Of the 16 classical barriers on the curves, 8 were under 0.1 eV, and the rest were 0.12 to 2.3 eV. So a high barrier or a small cross-section here doesn't show that the real capture is slow."}, "known_error": "A random sample, of 69 levels of 25 defects, was repeated in HSE06 in a cell about twice as large, at one k-point. In gaps over 2 eV the levels moved by 0.3% of the gap on average, the relaxation energies by 1.5% of their mean and the barriers by 5% of theirs. In narrower gaps those were 1.3%, 7% and 27%, the last mostly in a few cases. Cross-sections typically moved under twofold, but at worst by over 10⁵ (in Ge). By the later, fuller set of those repeats, about one in nine distances between the minima, and one in seven Huang–Rhys factors, moved by 10% or more. Searching 26 crossings in all coordinates changed their barriers by about 20% of their mean, and lowered 5 by over 0.1 eV. In a small cell, VASP's HSE06 repeated 172 sums of the two relaxation energies to 0.3% of their mean in the wider gaps, and to 0.5% in the narrower. In one more it ended in another electronic state, and was 55% higher. A barrier that rests on an extended curve is rough. Searching 61 defects again, with three times the random moves, found a lower state at 7 of their 183 stable charges (4%).", "definitions": "Q is the mass-weighted distance along the straight line from the higher charge's minimum (x = 0) to the lower's (x = 1). A charge's relaxation energy is its energy at the other's structure above its own minimum. Its phonon energy is from the cell's curvature along Q about that minimum, and its Huang–Rhys factor counts the phonons in its relaxation. A barrier on the curves is the least classical energy at which the two states meet, with the carrier at its band's edge. Tunnelling or a crossing off the line can make a real activation energy far lower, and a repulsive centre's field adds to it. Marcus's is (released − λ)²/4λ, for the mean relaxation energy λ, where the two are within twofold. A capture is inverted if it releases more than the final charge's relaxation energy. Light's energies are vertical ones, between the level and that band's edge. They're given where they lie in the gap and both charges keep the carrier on the defect, and don't show that it glows. A width is at half height, for a Gaussian. It takes one vibration along the line for all those in the cell, and so is narrower than they would give wherever soft and stiff ones both take part. A cross-section is for direct capture by many phonons alone, into one final structure, and is the coefficient over √(3kT/m), with the density-of-states mass. It leaves out capture through excited or hydrogen-like states, other vibrations, Auger capture and light, so a real one can be far larger. The carrier is taken to be in its band, though many oxides trap holes by themselves. A host's atom between the sites, with an empty site beside it, has sometimes just swung aside by about 1 Å, with its bonds whole. A small v is a vacancy.", "notes_with_values_in_HSE06_unless_they_name_another_method": ["Some of these results are doubtful; see the notes after them."], "band_gap_eV": {"HSE06": 5.59, "DD-r²SCAN": 6.65, "HISS": 6.62, "r²SCAN": 4.91}, "level_above_valence_band_eV": {"HSE06": 0.05, "DD-r²SCAN": 0.55, "HISS": 0.43, "r²SCAN": -0.31}, "distance_between_the_minima_u½Å": {"HSE06": 1.23, "DD-r²SCAN": 1.25, "HISS": 1.27, "r²SCAN": 0.98}, "longest_move_of_an_atom_Å": {"HSE06": 0.15, "DD-r²SCAN": 0.15, "HISS": 0.15, "r²SCAN": 0.12}, "part_of_each_relaxation_energy_from_ions_beyond_the_cell_eV": 0.2, "states": [{"charge": 1, "net_spin_μB": 2, "structure_in_HSE06": "One Sc lies on a 4-fold site of Al, with 4 N at 2.01 to 2.14 Å. One Be lies 0.44 Å from a 4-fold site of Al, with 3 N at 1.67 to 1.71 Å. Those two atoms are 3.16 Å apart.", "relaxation_is_a_rough_one_from_an_extended_curve_in": "HSE06, DD-r²SCAN and r²SCAN", "relaxation_energy_eV": {"HSE06": 0.62, "DD-r²SCAN": 0.78, "HISS": 0.86, "r²SCAN": 0.4}, "phonon_energy_meV": {"HSE06": 53, "DD-r²SCAN": 57, "HISS": 59, "r²SCAN": 35}, "Huang_Rhys_factor": {"HSE06": 9.8, "DD-r²SCAN": 12.0, "HISS": 13.0, "r²SCAN": 7.5}}, {"charge": 0, "net_spin_μB": 1, "structure_in_HSE06": "One Sc lies on a 4-fold site of Al, with 4 N at 2.03 to 2.08 Å. One Be lies 0.45 Å from a 4-fold site of Al, with 3 N at 1.68 to 1.73 Å. Those two atoms are 3.13 Å apart.", "relaxation_energy_eV": {"HSE06": 0.79, "DD-r²SCAN": 0.87, "HISS": 0.93, "r²SCAN": 0.53}, "phonon_energy_meV": {"HSE06": 58, "DD-r²SCAN": 61, "HISS": 63, "r²SCAN": 54}, "Huang_Rhys_factor": {"HSE06": 12.0, "DD-r²SCAN": 13.0, "HISS": 13.0, "r²SCAN": 7.8}}], "electron_capture": {"reaction": "Be_Al–Sc_Al(+1) + e⁻ → Be_Al–Sc_Al(0)", "centre": "attractive", "energy_released_eV": {"HSE06": 5.54, "DD-r²SCAN": 6.1, "HISS": 6.19, "r²SCAN": 5.21}, "barrier_rests_on_an_extended_curve_in": "HSE06, DD-r²SCAN, HISS and r²SCAN", "barrier_on_the_curves_eV": {"HSE06": "over 2.5", "DD-r²SCAN": "over 2.5", "HISS": "over 2.5", "r²SCAN": "over 2.5"}, "Marcus's_barrier_eV": {"HSE06": "over 2.5", "DD-r²SCAN": "over 2.5", "HISS": "over 2.5", "r²SCAN": "over 2.5"}, "emitted_light_eV": {"HSE06": 4.75, "DD-r²SCAN": 5.23, "HISS": 5.25, "r²SCAN": 4.69}, "its_width_at_0_K_eV": {"HSE06": 0.56, "DD-r²SCAN": 0.59, "HISS": 0.61, "r²SCAN": 0.52}, "doubts_on_the_cross_section": "In HSE06 the capture releases over three times its relaxation energy, where one vibration gives far too little, and other routes usually take over. An attractive centre often captures much faster through its hydrogen-like states.", "direct_multiphonon_cross_section_at_300_K_cm²": {"HSE06": "under 1e-24", "DD-r²SCAN": "under 1e-24", "HISS": "under 1e-24", "r²SCAN": "under 1e-24"}, "in_HSE06": {"coupling_eV_per_u½Å": 0.014, "coupling_taken_at": "Be_Al–Sc_Al(+1)", "Sommerfeld_factor_at_300_K": 11.0}}, "hole_capture": {"reaction": "Be_Al–Sc_Al(0) + h⁺ → Be_Al–Sc_Al(+1)", "centre": "neutral", "energy_released_eV": {"HSE06": 0.05, "DD-r²SCAN": 0.55, "HISS": 0.43, "r²SCAN": -0.31}, "barrier_rests_on_an_extended_curve_in": "DD-r²SCAN and r²SCAN", "barrier_on_the_curves_eV": {"DD-r²SCAN": 0.02, "HISS": 0.06}, "Marcus's_barrier_eV": {"HSE06": 0.15, "DD-r²SCAN": 0.02, "HISS": 0.06, "r²SCAN": 0.32}, "absorbed_light_that_frees_the_carrier_eV": {"HSE06": 0.84, "DD-r²SCAN": 1.42, "HISS": 1.36, "r²SCAN": 0.22}, "direct_multiphonon_cross_section_at_300_K_cm²": {"HSE06": 8.5e-19, "DD-r²SCAN": 1.2e-16, "HISS": 3.2e-17, "r²SCAN": 9.8e-23}, "its_range_among_the_hybrids_in_decades": 2.1, "in_HSE06": {"coupling_eV_per_u½Å": 0.007, "coupling_taken_at": "Be_Al–Sc_Al(+1)", "Sommerfeld_factor_at_300_K": 1.0, "coefficient_at_300_K_cm³_per_s": 7.9e-12, "cross_section_cm²": {"150 K": 2.8e-19, "450 K": 2e-18}, "its_activation_energy_near_300_K_eV": 0.06}}, "agreement_between_methods": {"the_level_lies": {"in the gap's lower half": "HSE06, DD-r²SCAN and HISS", "outside the gap": "r²SCAN"}, "the_lower_barrier_on_the_curves_is": {"the hole's": "HSE06, DD-r²SCAN, HISS and r²SCAN"}, "the_electron's_capture_is": {"inverted": "HSE06, DD-r²SCAN, HISS and r²SCAN"}, "the_hole's_capture_is": {"not inverted": "HSE06, DD-r²SCAN, HISS and r²SCAN"}, "range_of_λ_among_the_hybrids_as_percent_of_its_mean": 24}, "atoms_in_HSE06": {"orbital_that_takes_the_carrier": "By Löwdin's projections at x = 0.5 and one k-point, which can make like atoms differ, it has 52% on N3 (mostly p), 10% on N2 (mostly p), 9% on Sc1 (mostly d) and 6% on N9 (mostly p), and 4% on the half of the atoms that is furthest from the defect.", "bonds_and_near_distances_that_change_most_Å_from_+1_to_0": ["N3–Sc1 2.144 → 2.032", "N3–Al1 1.970 → 1.884", "Al2–N3 1.944 → 1.866", "N1–Be1 1.668 → 1.735", "N7–Sc1 2.896 → 2.953", "N8–Al2 1.873 → 1.910"], "columns": "atom | place at x = 0, in Å from the defect's middle | move to x = 1, in Å | moments at x = 0 and 1, in μB | Bader charges likewise", "nearest_atoms": ["Sc1 | 1.57 -0.05 0.16 | 0.03 0.03 0.03 | 0.09 0.00 | 1.94 1.94", "Be1 | -1.57 0.05 -0.16 | 0.06 -0.09 -0.02 | 0.04 0.02 | 1.71 1.72", "N1 | -1.45 1.70 -0.33 | 0.00 -0.02 0.00 | 0.04 0.02 | -2.47 -2.48", "N2 | -2.95 -0.89 -0.34 | -0.02 0.00 0.01 | 0.12 0.02 | -2.40 -2.48", "N3 | -0.26 -1.02 -0.42 | 0.14 0.05 0.04 | 0.60 0.02 | -1.83 -2.33", "N4 | 1.65 1.89 -0.36 | 0.00 0.04 -0.01 | 0.00 0.00 | -2.31 -2.34", "N5 | 3.30 -0.97 -0.36 | 0.02 -0.02 -0.01 | 0.01 0.00 | -2.32 -2.35", "N6 | 1.65 -0.03 2.22 | 0.01 0.01 0.05 | 0.00 0.00 | -2.33 -2.35", "N7 | 1.63 -0.03 -2.73 | 0.01 0.01 -0.03 | 0.02 0.00 | -2.46 -2.48", "Al1 | 0.03 -0.95 -2.37 | 0.02 0.01 0.11 | 0.02 0.00 | 2.48 2.48", "Al2 | 0.06 -2.80 0.29 | -0.02 0.09 -0.04 | 0.02 0.00 | 2.48 2.48", "N8 | 1.65 -3.58 -0.33 | -0.01 -0.01 0.00 | 0.00 0.00 | -2.48 -2.48", "N9 | -1.47 -3.63 -0.34 | -0.01 -0.01 0.01 | 0.05 0.00 | -2.44 -2.48"]}, "curves_in_HSE06": {"columns": "x | Q in u½Å | the cell's energy in eV above its own minimum, of Be_Al–Sc_Al(+1) | of Be_Al–Sc_Al(0). Brackets mark a point that the curve leaves out, as one charge's electrons are changing their state there or before it, and a dash one that wasn't obtained.", "points": ["-2.29 | -2.81 | 2.575 | –", "-1.66 | -2.04 | 1.390 | –", "-1.08 | -1.33 | 0.599 | (2.212)", "-0.54 | -0.66 | 0.147 | 1.340", "0.00 | 0.00 | 0.000 | 0.588", "0.25 | 0.31 | 0.031 | 0.335", "0.50 | 0.62 | 0.118 | 0.151", "0.75 | 0.92 | 0.248 | 0.038", "1.00 | 1.23 | (0.340) | 0.000", "1.48 | 1.82 | (0.498) | 0.145", "1.97 | 2.43 | (0.948) | 0.607", "2.46 | 3.03 | (1.731) | 1.407", "2.97 | 3.66 | (2.911) | 2.608"]}, "host_crystal": {"primitive_cell_Å": ["3.1071 0.0000 0.0000", "-1.5536 2.6908 0.0000", "0.0000 0.0000 4.9789"], "supercell_matrix": [[-4, 0, 0], [1, -2, 2], [2, 5, 0]], "nearest_image_Å": 12.4, "means_over_directions_in_r²SCAN": {"optical_permittivity": 4.24, "static_permittivity": 8.23, "mean_longitudinal_optical_phonon_meV": 113}, "masses_of_one_band_and_valley_in_HSE06": {"electron": {"density_of_states": 0.3, "harmonic_mean": 0.3}, "hole": {"density_of_states": 1.6, "harmonic_mean": 0.64}}}, "notes_on_the_results": {"notes_with_values_in_HSE06_unless_they_name_another_method": ["In r²SCAN the level lies outside the gap, so one of the two charges would give up its carrier to a band."]}, "run_times": ["HSE06 relaxation and search for lower electronic states in our DFT code, 3 runs (160 atoms): 17 to 21 s each on one H100.", "HSE06 in our DFT code: both charges' relaxations, the points of both curves, and the searches for lower electronic states (160 atoms): 151 s on one H100.", "HSE06 relaxation of the perfect supercell, and band edges in the primitive cell, in our DFT code (160 atoms): 16 s on one H200.", "HSE06 electron–phonon couplings with the band edges in our DFT code (160 atoms): 92 s on one H100.", "DD-r²SCAN in our DFT code: both charges' relaxations, the points of both curves, and the searches for lower electronic states (160 atoms): 201 s on one H100.", "DD-r²SCAN relaxation of the perfect supercell, and band edges in the primitive cell, in our DFT code (160 atoms): 17 s on one H200.", "HISS in our DFT code: both charges' relaxations, the points of both curves, and the searches for lower electronic states (160 atoms): 221 s on one H100.", "HISS relaxation of the perfect supercell, and band edges in the primitive cell, in our DFT code (160 atoms): 34 s on one H200.", "r²SCAN in our DFT code: both charges' relaxations, the points of both curves, and the searches for lower electronic states (160 atoms): 505 s on 32 vCPUs (Intel Xeon 6975P-C).", "r²SCAN relaxation of the perfect supercell, and band edges in the primitive cell, in our DFT code (160 atoms): 12 s on one H200."]}